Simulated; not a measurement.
{"formula": "Sr2Zn2Ge", "space_group": "C2/m", "property": "electric field gradients and quadrupole couplings", "method": {"name": "r²SCAN", "program": "dft", "known_error": "In our tests on 74 crystals, 83 quadrupole couplings of various elements lay typically 10% from the measured ones, and within 25% four times in five, though small ones can be far off."}, "notes": ["The gradients are for atoms at rest. Vzz is the tensor's principal value of largest size. A coupling is the size of eQVzz/h, for the isotope's tabulated quadrupole moment Q (Stone, IAEA, INDC(NDS)-0833, 2021). A site's number counts its element's sites in the structure's order."], "caution": "Some of these results are doubtful; see the notes after them.", "structure": {"cell": {"a": 11.699, "b": 4.366, "c": 11.765, "beta": 115.64}, "sites": [["Sr", "4i", 0.0998, 0, 0.3922], ["Sr", "4i", 0.2986, 0, 0.8642], ["Zn", "4i", 0.0347, 0, 0.9115], ["Zn", "4i", 0.3939, 0, 0.3862], ["Ge", "4i", 0.4301, 0, 0.1819]], "relaxed_in": "r²SCAN", "starting_structure": "a calculated one from the Alexandria database"}, "values": {"sites": {"Sr1": {"Vzz_1e21_V_per_m2": 3.28, "asymmetry": 0.49, "isotope": "87Sr", "quadrupole_coupling_size_MHz": 24.2, "highest_NQR_line_MHz": 3.96}, "Sr2": {"Vzz_1e21_V_per_m2": -2.51, "asymmetry": 0.19, "isotope": "87Sr", "quadrupole_coupling_size_MHz": 18.5, "highest_NQR_line_MHz": 3.08}, "Zn1": {"Vzz_1e21_V_per_m2": 10.2, "asymmetry": 0.15, "Vzz_axis": "at 88° to its shortest bond (to Zn)", "isotope": "67Zn", "quadrupole_coupling_size_MHz": 30.0, "highest_NQR_line_MHz": 8.97}, "Zn2": {"Vzz_1e21_V_per_m2": -6.76, "asymmetry": 0.4, "Vzz_axis": "along c (towards a neighbouring Ge)", "isotope": "67Zn", "quadrupole_coupling_size_MHz": 20.0, "highest_NQR_line_MHz": 5.81}, "Ge": {"Vzz_1e21_V_per_m2": 3.16, "asymmetry": 0.29, "isotope": "73Ge", "quadrupole_coupling_size_MHz": 15.0, "highest_NQR_line_MHz": 2.48}}}, "ground_state": {"method": "r²SCAN", "program": "dft", "energy_above_hull_meV_per_atom": 57, "magnetic_order": "none"}, "notes_on_the_results": {"notes": ["At Sr1, Sr2 and Ge, a coarser mesh of k-points may change the gradient by up to a quarter, or by 0.04 × 10²¹ V/m² where it is small."]}, "run_times": {"this_property": ["r²SCAN single point with electric field gradients, 2 runs (10 atoms): 28 s (800 k-points) and 36 s (1,680 k-points) on 16 vCPUs (AMD EPYC)."]}}